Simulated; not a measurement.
{"film": "amorphous In–Ga oxide (In:Ga = 1:1)", "defect": "one H in an oxygen vacancy", "method": "Plane-wave PAW DFT in VASP 6.6.1, with the potentials In_d, Ga_d_GW, Zn, O and H, at 450 eV, in a periodic amorphous cell of about 72 metal atoms, made self-consistent at the one k-point (¼, ¼, ¼). Each run begins with a rough one in PBEsol, which in a charged cell gives a BRMIX warning, as it starts from neutral atoms. Every run is a single point at a structure that r²SCAN relaxed in our DFT code, in a cell that a learned potential had quenched. A defect's structure is a minimum from a search about one site. It needn't be the lowest there, nor its charge the stable one. The cell has one defect for about 100 O, and a uniform background cancels any charge. Its O are matched to the perfect film's by the least movement, which also names any vacant site, and a distance from the defect is from the nearest of that site and its H. r²SCAN and LAK are meta-GGAs, and HSE06 is a screened hybrid. A quadrupole coupling, as NMR sees it, is C_Q = eQV_zz/h, where V_zz is the largest principal value in size of the electric field gradient at the nucleus, with the atoms at rest and no spin. η is that tensor's asymmetry, from 0 to 1, and near 1 the sign of C_Q means little. Q is 2.85783 for ²H, −25.58 for ¹⁷O, 772 for ¹¹⁵In, 107 for ⁷¹Ga and 122 for ⁶⁷Zn, in mb (Pyykkö, Mol. Phys. 116, 1328, 2018), the last good to 8%. The cores are frozen, so their polarisation is left out. The atoms described are any H, any hydroxyl's O, the nearest metal to any H on metal and, where electrons are trapped, the nearby metal or pair of metals whose spheres gain most s electrons in r²SCAN. Beside an H, those must also match the metals that hold the electrons in our DFT code. If that leaves no O or no metal, the most changed one is added, which is that within 4 Å whose 1s level the defect moves most, up or down. In, Ga and Zn count as bonded to O within 2.65, 2.35 and 2.5 Å, and to H within 2.45, 2.2 and 2.25, and H to O within 1.3.", "film's_making": "The film is modelled by 8 cubic, periodic and stoichiometric cells of 180 atoms, with no surface and no hydrogen of their own. A learned potential cooled each from a melt, at 10 K/ps from 1,900 to 700 K, at no pressure. r²SCAN relaxed the cells to zero pressure, though a cube keeps a shear stress of about 1 GPa, and aged them: it put a vacancy (neutral, and +2) or a proton at each O, or a hydride beside each metal atom, relaxed, undid that and relaxed again, and kept any form that was over 0.04 eV lower with no O–O or metal–metal bond. A wider search can still find lower ones. A sputtered or ALD film isn't made so, and its structure may differ.", "known_errors": "Against PySCF's r²SCAN with all electrons in 11 small molecules, the gradients at In, Ga and Zn were on average 10 to 12% too small with the usual potentials, and 2 to 4% with semicore ones, which free the next s and p shells. With either they were about 4% too small at O, and 3% too large at H. In four cells of amorphous InGaZnO₄, semicore potentials raised In's by 10%, Ga's by 9% and Zn's by 4%. No value here is corrected for that. In five defects' cells with the usual potentials, a cutoff of 600 eV or four k-points moved an element's in r²SCAN by under 1% on average. No larger cell was tried, and no second code has repeated a film.", "lab_check": "Against seven measured couplings of Zn, Ga and O in crystalline oxides and hydroxides, r²SCAN's median miss was 20%, which misses our bar of 15%, LAK's 20% and HSE06's 18%. r²SCAN's were 20 to 26% too small at three Ga, 43% at the one Zn, and up to 17% too large at three O. With semicore potentials, which we tried afterwards, its median miss was 18%. We found none at In or H, or in a film.", "series": "Quadrupole couplings: single H atoms in oxygen vacancies in amorphous In–Ga oxide (In:Ga = 1:1)", "cell": {"name": "cell 3, site 111", "atoms_with_no_defect": "In36 Ga36 O108", "side_Å": 13.2, "film's_density_g/cm³": 6.02}, "charge": "+1", "hydrogen_is": "H on metal", "metals_about_the_vacant_site_in_the_perfect_film": "InGa2", "atoms_within_4_Å_of_the_defect_or_described_below,_by_their_numbers_in_this_cell,_xyz_in_Å": "the vacant site: 0.09 -0.24 -0.02; H 179: 0.00 0.00 0.00; Ga 54: 0.42 0.45 -1.50; In 13: -1.10 0.69 1.53; O 131: 2.17 -0.27 -1.49; O 113: -2.66 0.51 0.07; O 165: -1.41 -1.33 1.96; Ga 66: -0.81 -2.74 0.87; O 167: 1.03 2.17 -1.55; O 173: -0.78 -0.12 -2.76; O 94: 0.52 1.68 2.40; O 152: -1.26 2.70 0.44; O 79: -1.45 -2.88 -0.80; O 83: 0.82 -2.86 1.66; In 10: 0.88 3.08 0.33; O 164: 2.85 1.94 0.75; Ga 44: 3.42 0.91 -0.66; Ga 52: -2.80 2.25 -0.58; In 31: 2.60 -2.13 -2.22; Ga 39: -3.90 -0.75 -0.32", "about_this_form": ["The film doesn't go back once this defect is undone, so its changes include a lasting rearrangement."], "nuclei": [{"nucleus": "²H of atom 179", "is": "an H on metal", "neighbours_(and_how_many_O_each_metal_has)": "Ga at 1.62 Å (3 O), In at 2.01 Å (5 O); nearest O at 2.65 and 2.71 Å", "C_Q_MHz": {"r²SCAN": 0.081, "LAK": 0.084, "HSE06": 0.083}, "η": {"r²SCAN": 0.17, "LAK": 0.17, "HSE06": 0.18}}, {"nucleus": "¹⁷O of atom 83", "is": "the most changed O within 4 Å", "neighbours_(and_how_many_O_each_metal_has)": "Ga at 1.81 Å (4 O), Ga at 1.86 Å (4 O), In at 2.15 Å (6 O)", "from_the_defect_Å": 3.2, "in_the_perfect_film": "Ga at 1.82 Å (4 O), Ga at 1.86 Å (5 O), In at 2.16 Å (6 O)", "moved_from_there_Å": 0.16, "in_the_perfect_film_in_r²SCAN": {"C_Q_MHz": 5.14, "η": 0.54}, "C_Q_MHz": {"r²SCAN": 4.4, "LAK": 4.07, "HSE06": 4.6}, "η": {"r²SCAN": 0.42, "LAK": 0.41, "HSE06": 0.41}}, {"nucleus": "⁷¹Ga of atom 54", "is": "the nearest metal to an H on metal", "neighbours": "O at 1.82, 1.83 and 1.90 Å; H at 1.62 Å; nearest metal Ga at 3.15 Å", "from_the_defect_Å": 1.62, "in_the_perfect_film": "O at 1.83, 1.84, 1.84 and 1.89 Å; nearest metal Ga at 3.15 Å", "moved_from_there_Å": 0.2, "in_the_perfect_film_in_r²SCAN": {"C_Q_MHz": 18.7, "η": 0.4}, "C_Q_MHz": {"r²SCAN": 17.0, "LAK": 16.9, "HSE06": 17.6}, "η": {"r²SCAN": 0.65, "LAK": 0.66, "HSE06": 0.69}}], "other_atoms_within_4_Å": {"columns": "the atom (and its neighbours), its distance from the defect in Å, C_Q in MHz in the perfect film in r²SCAN, the same here in r²SCAN, LAK and HSE06, and η here in r²SCAN", "rows": ["In 13 (5 O and 1 H, was 6 O) 2.01 161 -197 -195 -209 0.69", "O 131 (InGa2) 2.54 6.33 6.21 5.77 6.46 0.28", "O 113 (InGa2) 2.71 4.61 4.54 4.18 4.80 0.45", "O 165 (InGa2, was InGa3) 2.71 -2.74 5.36 5.05 5.53 0.24", "Ga 66 (4 O) 2.80 29.9 -27.5 -27.5 -28.8 0.28", "O 167 (In2Ga) 2.86 5.58 5.40 5.06 5.62 0.24", "O 173 (In2Ga) 2.87 4.84 5.36 4.94 5.57 0.81", "O 94 (In4, was In3) 2.98 4.32 -3.65 -3.28 -3.87 0.71", "O 152 (In3Ga) 3.01 2.98 3.02 2.91 3.09 0.61", "O 79 (InGa2) 3.15 5.16 4.19 3.97 4.28 0.80", "In 10 (6 O, was 5 O) 3.22 318 253 249 265 0.62", "O 164 (In3Ga) 3.53 -1.98 -2.31 -2.13 -2.47 0.09", "Ga 44 (4 O) 3.58 -14.5 -13.9 -13.9 -14.5 0.86", "Ga 52 (4 O) 3.64 23.4 22.2 22.2 23.1 0.92", "In 31 (5 O) 3.83 -311 -301 -298 -320 0.35", "Ga 39 (4 O) 3.98 7.6 10.2 10.3 -10.6 0.99"]}, "run_times": ["r²SCAN ground state, with core levels and field gradients, in VASP, 2 runs (180 atoms): 501 to 630 s each on 16 vCPUs (Intel Xeon).", "LAK ground state, with core levels and field gradients, in VASP (180 atoms): 929 s on 16 vCPUs (AMD EPYC).", "HSE06 ground state, with core levels and field gradients, in VASP (180 atoms): 3,374 s on 16 vCPUs (AMD EPYC)."]}